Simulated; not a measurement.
{"formula": "BaCuGe", "space_group": "Pnma", "property": "orbital make-up of the electronic states", "method": {"name": "r²SCAN, with Löwdin's projections of the states", "program": "our DFT code", "known_error": "In our tests on 61 crystals, our DFT code and VASP agreed within 0.05 eV on a centre and 1 point on a share nine times in ten, but another choice of orbitals often changes a share by 10 to 60% of itself, and typically moves a centre by 0.1 eV, or by 0.3 for an early metal's d and 0.7 for a metal's p."}, "notes": ["Our DFT code projects the states on free atoms' orbitals, made orthogonal by Löwdin's method, and our own script averages over energy, so counts and shares are approximate.", "A shell's centre is the mean energy of the middle 80% of its filled states, over all its element's atoms, and its marks are the means around their 10% and 90% points. Its count includes its share of the bonds, so a formally empty shell has one too.", "Energies are from the Fermi level, and states are counted down to −12 eV, or −17 for Ba 5p, Ge 4s and Ge 4p. A shell may have gaps between its marks, so its centre is a mean and needn't be a level. Weight in a distant band can pull a mark far out, and the centre too.", "Densities of states are of both spins, and are converged to about 5%, except beside narrow peaks and in dips. Those at the Fermi level are averaged over about 0.1 eV, so beside a steep edge they take in its tail.", "The rest of the states lies in shells that aren't named, such as most elements' outer s, or in no orbital, as between the atoms. Most metals' empty p shells aren't projected on, so their neighbours' counts and shares take in part of that weight.", "The empty d shell of Ba is projected on for the shares, and not for the counts.", "The d shell of Ba is wide enough to take in part of the neighbours' states, so its weight at the Fermi level can be too high.", "These states are calculated without spin–orbit coupling, which would split Ba 5p."], "caution": "The crystal's structure or ground state is in some doubt; see the notes after the results.", "structure": {"cell": {"a": 7.732, "b": 4.245, "c": 9.884}, "sites": [["Ba", "4c", 0.0006, 0.25, 0.1974], ["Cu", "4c", 0.1036, 0.25, 0.5194], ["Ge", "4c", 0.298, 0.25, 0.94]], "relaxed_in": "r²SCAN", "starting_structure": "a calculated one from the Open Quantum Materials Database"}, "values": {"filled_shells": {"Ba 5p": {"electrons_per_atom": 6.0, "centre_eV": -13.96, "lower_mark_eV": -14.2, "upper_mark_eV": -13.6}, "Cu 3d": {"electrons_per_atom": 9.7, "centre_eV": -3.19, "lower_mark_eV": -4.0, "upper_mark_eV": -2.4}, "Ge 4s": {"electrons_per_atom": 1.7, "centre_eV": -8.3, "lower_mark_eV": -9.4, "upper_mark_eV": -4.1}, "Ge 4p": {"electrons_per_atom": 3.9, "centre_eV": -2.01, "lower_mark_eV": -4.6, "upper_mark_eV": -0.4}}, "states_at_the_fermi_level_per_eV_per_atom": 0.52, "mean_states_per_eV_per_atom_in_ranges_from_the_fermi_level": {"−1.5 to 0 eV": 0.62, "−0.3 to 0 eV": 0.5, "0 to 0.3 eV": 0.54, "0 to 1.5 eV": 0.46}, "shares_at_the_fermi_level_percent": {"Ge 4p": 52, "Ba 5d": 26, "Cu 3d": 13, "Ge 4s": 2, "the rest": 8}, "states_at_the_fermi_level_per_eV_per_atom_of_its_element": {"Ba 5d": 0.4, "Cu 3d": 0.2, "Ge 4s": 0.027, "Ge 4p": 0.81}}, "ground_state": {"method": "r²SCAN", "program": "our DFT code", "energy_above_hull_meV_per_atom": 62, "magnetic_order": "none"}, "notes_on_the_results": {"notes": ["Within 1.5 eV of the Fermi level the density of states, per eV and atom and averaged over about 0.1 eV, is highest (0.87) at −0.95 eV. It stays above half of that from −1.53 to −0.53 eV, which reaches beyond those 1.5 eV. Within 1.5 eV of the Fermi level it is lowest (0.29) at +0.60 eV.", "The remaining notes are on the crystal's structure and ground state.", "Another structure of this formula, one from Alexandria in space group P2_13, lies 21 meV per atom below the crystal."]}, "run_times": {"this_property": ["Our DFT code, r²SCAN single point with density of states, 2 runs (12 atoms, 180 k-points, 1,008-point k-mesh for the density of states): 34 to 41 s each on 16 vCPUs (AMD EPYC).", "Of these, the runs added for the analysis of the shells (methods run: r²SCAN) used 11 vCPU-minutes.", "Of these, the runs added for the analysis of the Fermi level (methods run: r²SCAN) used 9.1 vCPU-minutes.", "A calculation may also rest on runs that weren't added for it."]}}